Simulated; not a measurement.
{"formula": "PbPdNpO6", "space_group": "P-31c", "property": "band gap", "method": {"name": "HSE06, without phonons or spin–orbit coupling", "program": "dft", "known_error": "We have no test on such magnets, and in our tests on four magnetic dioxides of actinides HSE06 missed the measured gap by 0.3 eV on average."}, "notes": ["HSE06's band edges were sought on its k-mesh, at points where the ground state's bands lie at or near their edges, and where its own levels pointed to a narrower gap. So a place that symmetry doesn't fix is usually taken from those bands, and is only rough.", "Spin–orbit coupling, which is left out, splits a partly filled f shell, and may change this gap markedly.", "Coordinates of k are in the reciprocal axes of the conventional cell.", "The remaining notes are on the crystal's structure and ground state.", "A partly filled 5f shell has several states in r²SCAN, and a calculation can end in one that is up to 0.1 eV per atom above the lowest, with another gap and another ranking of the magnetic orders.", "The ground state's moments on neptunium are the spins alone, without the orbital moments that spin–orbit coupling brings. The real moments on neptunium, and their order, may be quite different, or they may vanish.", "r²SCAN puts the filled 5f levels of neptunium too high and the empty ones too low, so the real gap may be much wider than r²SCAN's, as it was by 1.5 to 2 eV in our tests of three dioxides.", "r²SCAN can choose the wrong magnetic order, or give one to a crystal that really has none."], "caution": "The crystal's structure or ground state is in some doubt; see the notes after the results.", "values": {"band_gap_eV": 2.33, "gap_type": "indirect", "valence_top_at": "near k = (0.66, −0.31, 0.46)", "conduction_bottom_at": "Γ", "least_direct_gap_eV": 2.36, "least_direct_gap_at": "Γ", "band_gap_with_spin_orbit_eV": null}, "structure": {"cell": {"a": 5.339, "c": 10.902}, "sites": [["Pb", "2b", 0, 0, 0], ["Pd", "2c", "1/3", "2/3", 0.25], ["Np", "2d", "2/3", "1/3", 0.25], ["O", "12i", 0.0082, 0.3663, 0.1472]], "relaxed_in": "r²SCAN", "starting_structure": "a calculated one from the Alexandria database"}, "ground_state": {"method": "r²SCAN", "program": "dft", "energy_above_hull_meV_per_atom": 45, "band_gap_eV": 1.36, "band_gap_with_spin_orbit_eV": 1.27, "magnetic_order": "antiferromagnetic", "kind_of_order_is_decided_in_this_method": false}, "notes_on_the_results": {"notes": ["HSE06 with spin–orbit coupling isn't set up here for magnets. The change that the coupling makes in r²SCAN would leave a gap of 2.24 eV, but what it does to this partly filled shell there needn't hold in HSE06.", "The remaining notes are on the crystal's structure and ground state.", "The magnetic order is undecided, since the lowest states are too close to rank with confidence.", "The gap depends on the order: in r²SCAN and on the same k-points, another state, with a net moment of 1.0 μB per formula unit, has a gap that is 0.08 eV narrower."]}, "run_times": {"this_property": ["HSE06 single point with band energies, 2 runs (18 atoms, 32 k-points, bands at 1 k-point, spin-polarised): 2.9 to 3.6 min each on 16 vCPUs (Intel Xeon).", "PBEsol+U single point, 2 runs (18 atoms, 12 k-points, spin-polarised): 15 to 18 s each on 4 vCPUs (Intel Xeon).", "PBEsol+U search for the lowest filling of the orbitals (18 atoms, 12 k-points, spin-polarised, light settings): 10 s on 4 vCPUs (Intel Xeon).", "Together these used 1.8 vCPU-hours."]}}